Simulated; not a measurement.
{"material": "Pt(111) on OsO₂(101) (rutile structure)", "family": "metal films on metallic oxides", "design": {"metal": "Pt(111)", "substrate": "OsO2(101)"}, "interface": "Pt(111) on OsO₂(101) (rutile structure)", "metal_structure": "fcc", "model": "A clean film on a clean face, at 0 K. It is strained to a common cell with at least six of its atoms to a layer, and never to a smaller one or a multiple of that, even where the two lattices match, so it usually meets the face at many different sites. The work of adhesion is the work to part them, or twice the metal's surface energy if that is less. The contact angle follows from it by the Young–Dupré equation.", "method": "r²SCAN+rVV10 with PAW at 450 eV, in the DFT code. The learned potential PET-MAD searched for the face's reconstruction and the film's placing, and DFT relaxed the lowest that it found, with the ceramic's lower half held and the film's outer layers rigid. There is no dipole correction. Each material's crystal and surface energy, and an insulator's band edges, were calculated once beforehand, and aren't among this design's timed runs.", "check_against_measurements": {"summary": "No measurement of wetting was found for these crystals, so the values are unchecked. On insulating oxides and halides, the same method's changes were 0.73 J/m² off, against 0.84 for predicting none.", "properties": {}}, "known_limit": "There is no Hubbard U, and no spin unless the metal is a magnet, so the oxide's metal ions at the cut face may be poorly described.", "work_of_adhesion_J_per_m2": 2.09, "work_to_part_J_per_m2": 2.09, "work_to_part_before_sides_relax_J_per_m2": 2.76, "work_to_part_by_PET_MAD_J_per_m2": 1.53, "given_back_as_sides_relax_J_per_m2": {"film": 0.28, "ceramic": 0.39}, "contact_angle_degrees": 90, "metal_surface_energy_J_per_m2": 2.1, "ceramic_surface_energy_mean_of_both_faces_J_per_m2": 1.96, "first_layer_above_highest_ceramic_atom_angstrom": 1.86, "first_layer_to_nearest_ceramic_atom": {"Pt–O": {"least_angstrom": 2.1, "mean_angstrom": 2.48, "film_atoms": 11, "film_atoms_near_the_least": 6, "near_means_within_angstrom": 0.35}, "Pt–Os": {"least_angstrom": 2.61, "mean_angstrom": 2.87, "film_atoms": 11, "film_atoms_near_the_least": 7, "near_means_within_angstrom": 0.35}}, "in_the_top_angstrom_of_a_cell_of_the_bare_face": "2 O and 2 Os", "area_angstrom2": 73.2, "film_principal_strains": [0.0576, -0.0573], "angle_as_laid_between_film_shortest_in_plane_bond_and_face_shortest_repeat_degrees": 10.0, "k_mesh": [4, 3, 1], "crystals": ["OsO₂ is indexed in P42/mnm, with a = 4.453 Å, c = 3.190 Å, as DFT relaxed it. It started from the Crystallography Open Database's entry 9007542, which PET-MAD relaxed first."], "structure_relaxed_by_PET_MAD": {"cell_angstrom": [[-5.478, 4.453, 0.0], [-5.478, -8.906, 0.0], [0.0, 0.0, 28.935]], "elements": ["O", "O", "O", "O", "O", "O", "Os", "Os", "Os", "Os", "Os", "Os", "O", "O", "O", "O", "O", "O", "O", "O", "O", "O", "O", "O", "Os", "Os", "Os", "Os", "Os", "Os", "O", "O", "O", "O", "O", "O", "O", "O", "O", "O", "O", "O", "Os", "Os", "Os", "Os", "Os", "Os", "O", "O", "O", "O", "O", "O", "O", "O", "O", "O", "O", "O", "Os", "Os", "Os", "Os", "Os", "Os", "O", "O", "O", "O", "O", "O", "Pt", "Pt", "Pt", "Pt", "Pt", "Pt", "Pt", "Pt", "Pt", "Pt", "Pt", "Pt", "Pt", "Pt", "Pt", "Pt", "Pt", "Pt", "Pt", "Pt", "Pt", "Pt", "Pt", "Pt", "Pt", "Pt", "Pt", "Pt", "Pt", "Pt", "Pt", "Pt", "Pt", "Pt", "Pt", "Pt", "Pt", "Pt", "Pt", "Pt", "Pt", "Pt", "Pt", "Pt"], "positions_angstrom": [[-4.858, -5.778, 5.5], [-4.858, 3.128, 5.5], [-4.858, -1.325, 5.5], [-7.597, -0.902, 5.5], [-7.597, -5.355, 5.5], [-2.119, -0.902, 5.5], [-9.112, -4.556, 6.219], [-3.634, -0.103, 6.219], [-3.634, -4.556, 6.219], [-6.373, -2.124, 6.219], [-6.373, -6.577, 6.219], [-6.373, 2.33, 6.219], [-8.036, -3.11, 7.008], [-2.558, 1.344, 7.008], [-2.558, -3.11, 7.008], [-5.298, -8.023, 7.008], [-5.298, 0.883, 7.008], [-5.298, -3.57, 7.008], [-6.698, -1.38, 8.004], [-6.698, -5.833, 8.004], [-1.22, -1.38, 8.004], [-3.959, -5.3, 8.004], [-9.437, -5.3, 8.004], [-3.959, -0.847, 8.004], [-5.571, -4.443, 8.779], [-0.093, 0.011, 8.779], [-5.571, 0.011, 8.779], [-8.31, -2.237, 8.779], [-2.832, 2.216, 8.779], [-2.832, -2.237, 8.779], [-9.936, -3.08, 9.588], [-4.458, 1.373, 9.588], [-4.458, -3.08, 9.588], [-7.197, -3.599, 9.588], [-1.719, 0.854, 9.588], [-7.197, 0.854, 9.588], [-8.523, -1.371, 10.572], [-8.518, -5.825, 10.583], [-3.015, -1.387, 10.579], [-5.763, -0.864, 10.573], [-5.799, -5.287, 10.576], [-5.762, 3.606, 10.586], [-7.42, -4.43, 11.387], [-1.898, -0.005, 11.387], [-7.38, -0.014, 11.384], [-4.683, -6.661, 11.378], [-4.642, 2.234, 11.407], [-4.628, -2.245, 11.369], [-6.26, -3.06, 12.162], [-6.308, -7.483, 12.142], [-6.26, 1.389, 12.162], [-9.043, -3.585, 12.136], [-3.521, 0.819, 12.17], [-3.517, -3.642, 12.157], [-4.909, -5.805, 13.159], [-4.84, 3.104, 13.228], [-4.779, -1.399, 13.13], [-7.583, -0.92, 13.136], [-7.648, -5.24, 13.185], [-2.062, -0.862, 13.191], [-9.249, -4.365, 14.054], [-3.694, -0.033, 13.995], [-3.706, -4.534, 14.0], [-6.376, -2.221, 13.976], [-6.547, -6.602, 14.01], [-6.452, 2.196, 14.037], [-7.957, -3.059, 14.599], [-2.664, 1.449, 14.624], [-2.424, -3.308, 14.661], [-5.375, -7.96, 14.636], [-5.291, 0.772, 14.576], [-5.152, -3.511, 14.651], [-13.724, -5.508, 16.401], [-16.688, -1.899, 16.583], [-14.113, -2.88, 16.664], [-15.726, -7.655, 16.7], [-13.103, -8.284, 16.69], [-16.386, -5.163, 16.091], [-17.569, -9.946, 16.443], [-15.004, -10.19, 16.422], [-18.322, -7.149, 16.63], [-16.956, -12.537, 16.683], [-20.067, -9.18, 16.644], [-14.659, -4.471, 18.817], [-12.135, -5.211, 18.89], [-15.136, -1.687, 18.934], [-16.653, -6.409, 18.837], [-14.156, -7.2, 18.918], [-17.129, -3.622, 18.892], [-18.601, -8.537, 18.932], [-16.115, -9.287, 18.907], [-19.102, -5.588, 18.854], [-18.077, -11.348, 18.933], [-15.549, -12.069, 18.915], [-15.599, -3.213, 21.168], [-13.109, -4.022, 21.168], [-10.619, -4.832, 21.168], [-17.591, -5.237, 21.168], [-15.101, -6.046, 21.168], [-12.611, -6.856, 21.168], [-19.583, -7.261, 21.168], [-17.093, -8.071, 21.168], [-14.603, -8.88, 21.168], [-19.085, -10.095, 21.168], [-16.595, -10.904, 21.168], [-13.607, -5.642, 23.435], [-16.595, -1.998, 23.435], [-14.105, -2.808, 23.435], [-15.599, -7.666, 23.435], [-13.109, -8.476, 23.435], [-16.097, -4.832, 23.435], [-17.591, -9.69, 23.435], [-15.101, -10.5, 23.435], [-18.089, -6.856, 23.435], [-17.093, -12.524, 23.435], [-20.081, -8.88, 23.435]]}, "structure_relaxed_by_DFT": {"cell_angstrom": [[-5.478, 4.453, 0.0], [-5.478, -8.906, 0.0], [0.0, 0.0, 28.935]], "elements": ["O", "O", "O", "O", "O", "O", "Os", "Os", "Os", "Os", "Os", "Os", "O", "O", "O", "O", "O", "O", "O", "O", "O", "O", "O", "O", "Os", "Os", "Os", "Os", "Os", "Os", "O", "O", "O", "O", "O", "O", "O", "O", "O", "O", "O", "O", "Os", "Os", "Os", "Os", "Os", "Os", "O", "O", "O", "O", "O", "O", "O", "O", "O", "O", "O", "O", "Os", "Os", "Os", "Os", "Os", "Os", "O", "O", "O", "O", "O", "O", "Pt", "Pt", "Pt", "Pt", "Pt", "Pt", "Pt", "Pt", "Pt", "Pt", "Pt", "Pt", "Pt", "Pt", "Pt", "Pt", "Pt", "Pt", "Pt", "Pt", "Pt", "Pt", "Pt", "Pt", "Pt", "Pt", "Pt", "Pt", "Pt", "Pt", "Pt", "Pt", "Pt", "Pt", "Pt", "Pt", "Pt", "Pt", "Pt", "Pt", "Pt", "Pt", "Pt", "Pt"], "positions_angstrom": [[-4.858, -5.778, 5.5], [-4.858, 3.128, 5.5], [-4.858, -1.325, 5.5], [-7.597, -0.902, 5.5], [-7.597, -5.355, 5.5], [-2.119, -0.902, 5.5], [-9.112, -4.556, 6.219], [-3.634, -0.103, 6.219], [-3.634, -4.556, 6.219], [-6.373, -2.124, 6.219], [-6.373, -6.577, 6.219], [-6.373, 2.33, 6.219], [-8.036, -3.11, 7.008], [-2.558, 1.344, 7.008], [-2.558, -3.11, 7.008], [-5.298, -8.023, 7.008], [-5.298, 0.883, 7.008], [-5.298, -3.57, 7.008], [-6.698, -1.38, 8.004], [-6.698, -5.833, 8.004], [-1.22, -1.38, 8.004], [-3.959, -5.3, 8.004], [-9.437, -5.3, 8.004], [-3.959, -0.847, 8.004], [-5.571, -4.443, 8.779], [-0.093, 0.011, 8.779], [-5.571, 0.011, 8.779], [-8.31, -2.237, 8.779], [-2.832, 2.216, 8.779], [-2.832, -2.237, 8.779], [-9.936, -3.08, 9.588], [-4.458, 1.373, 9.588], [-4.458, -3.08, 9.588], [-7.197, -3.599, 9.588], [-1.719, 0.854, 9.588], [-7.197, 0.854, 9.588], [-8.543, -1.376, 10.579], [-8.53, -5.831, 10.587], [-3.037, -1.396, 10.588], [-5.78, -0.86, 10.58], [-5.817, -5.286, 10.582], [-5.773, 3.603, 10.593], [-7.452, -4.431, 11.386], [-1.924, -0.015, 11.392], [-7.411, -0.016, 11.384], [-4.714, -6.663, 11.377], [-4.666, 2.219, 11.404], [-4.663, -2.247, 11.373], [-6.302, -3.074, 12.155], [-6.353, -7.487, 12.138], [-6.303, 1.386, 12.152], [-9.09, -3.592, 12.127], [-3.565, 0.797, 12.166], [-3.562, -3.644, 12.156], [-4.969, -5.823, 13.167], [-4.89, 3.089, 13.21], [-4.863, -1.412, 13.141], [-7.637, -0.906, 13.141], [-7.709, -5.25, 13.174], [-2.114, -0.869, 13.2], [-9.327, -4.391, 14.03], [-3.756, -0.074, 14.023], [-3.767, -4.541, 14.005], [-6.454, -2.218, 13.996], [-6.615, -6.605, 13.998], [-6.506, 2.192, 14.028], [-8.047, -3.093, 14.546], [-2.719, 1.422, 14.612], [-2.498, -3.306, 14.671], [-5.458, -7.98, 14.625], [-5.361, 0.764, 14.545], [-5.202, -3.511, 14.654], [-13.804, -5.5, 16.387], [-16.757, -1.926, 16.57], [-14.193, -2.887, 16.638], [-15.77, -7.708, 16.723], [-13.154, -8.276, 16.695], [-16.506, -5.255, 16.103], [-17.6, -9.969, 16.439], [-15.018, -10.227, 16.414], [-18.374, -7.257, 16.597], [-17.015, -12.573, 16.663], [-20.123, -9.203, 16.612], [-14.704, -4.459, 18.793], [-12.175, -5.206, 18.866], [-15.168, -1.669, 18.903], [-16.679, -6.402, 18.838], [-14.168, -7.18, 18.905], [-17.148, -3.621, 18.873], [-18.615, -8.522, 18.91], [-16.141, -9.308, 18.888], [-19.123, -5.6, 18.839], [-18.115, -11.34, 18.9], [-15.579, -12.072, 18.868], [-15.604, -3.147, 21.123], [-13.114, -3.957, 21.123], [-10.624, -4.766, 21.123], [-17.596, -5.171, 21.123], [-15.106, -5.981, 21.123], [-12.616, -6.79, 21.123], [-19.588, -7.195, 21.123], [-17.098, -8.005, 21.123], [-14.608, -8.815, 21.123], [-19.09, -10.029, 21.123], [-16.6, -10.839, 21.123], [-13.612, -5.576, 23.389], [-16.6, -1.932, 23.389], [-14.11, -2.742, 23.389], [-15.604, -7.6, 23.389], [-13.114, -8.41, 23.389], [-16.102, -4.766, 23.389], [-17.596, -9.624, 23.389], [-15.106, -10.434, 23.389], [-18.094, -6.79, 23.389], [-17.098, -12.458, 23.389], [-20.086, -8.815, 23.389]]}, "run_times": ["search of a film's placings with PET-MAD (116 atoms): 77 s on 16 vCPUs (Intel Xeon).", "r²SCAN+rVV10 relaxation of a slab, 5 runs (44 to 116 atoms): 57 to 616 s each on 16 vCPUs (AMD EPYC)."]}